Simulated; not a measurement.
{"material": "amorphous Zn₁O₀.₈₆N₀.₁ on Si", "family": "amorphous insulators on silicon, germanium and other cubic channels", "design": {"channel": "Si", "host": "Zn", "guest": null, "share": 0.5, "nitrogen": 0.1}, "what": "one periodic stack of amorphous Zn₁O₀.₈₆N₀.₁ and Si(001), with two interfaces", "formula": "Zn82N10O83Si88", "method": "A stack is periodic, with two abrupt interfaces on Si(001), and has no native oxide, interlayer, hydrogen or fixed charge. The insulator has just enough extra anions to take the electrons of the faces' cut bonds. The insulator was melted and quenched between the faces by the learned potential PET-MAD, with every mass set to 25 u, under restraints that keep the channel whole, its back bonds free of anions, the anions apart and the film unpolarised. Then r²SCAN relaxed it for up to about eight steps at one k-point, with the channel's inner planes held, and lined up the two sides by the potentials at their atoms. The insulator's edges are medians over 6 cells of the glass alone, which PET-MAD quenched and r²SCAN relaxed. They are from PBE0 with 1/ε∞ of exact exchange, in one snapshot of PET-MAD's zero-point and 300 K vibrations. The channel's edges are HSE06's at r²SCAN's lattice, with the valence edge raised as spin–orbit coupling raises r²SCAN's. The code is our DFT code, but for the channel's lattice and spin–orbit shift and the glass's ε∞, which are VASP's.", "check_against_measurements": {"summary": "This method failed its check, against internal photoemission from one group on 12 channels and photoemission from seven groups on silicon. Between channels, a change in the insulator's conduction edge over the channel's valence edge was 0.68 eV off (root mean square), where 0.5 was allowed and predicting no change gives 0.70. A change of insulator was 0.69 eV off for electrons, against 0.64, and 0.87 for holes, against 0.92. Without silica, both were about twice as far off as predicting no change. Against internal photoemission, the conduction edges of insulators other than silica lay 0.5 eV too low on silicon, on average, and 0.5 eV too high on germanium. Barriers for holes were 0.7 eV too high on average, and Al₂O₃'s and HfO₂'s on silicon 0.9 to 2.3 eV too high. Nine of the alloy channels weren't compared, SiGe among them. The channel's gap, which the barrier for electrons subtracts, is unchecked, as are the density, the permittivity and the bonds.", "properties": {}}, "caveats": ["The potential feels no long-range field, and it sets where the ions near the interface end up, and so the interface's dipole. Melting eight pairs again in r²SCAN moved their mean barriers by up to 0.7 eV, and the standard errors leave that out.", "A stack has a gap if r²SCAN gives it over 0.3 eV at its one k-point. The others are averaged in, and the mean is unsound if they are the majority.", "By our own rule, a cell is partly crystallised if its cations' strongest Bragg peak is over half a perfect crystal's. Glassy ones have 0.15 to 0.4 of it, and some lie between.", "The hybrid's gaps of these glasses can miss those of real films by about 2 eV either way. Silica's is 9.9 eV against a measured 8.9 (Afanas'ev and Stesmans, 2000)."], "this_stack": {"electron_barrier_ev": -0.763, "hole_barrier_ev": 2.079, "r2scan_gap_at_one_k_point_ev": 0.431}, "mean_of_all_stacks": {"electron_barrier_ev": null, "hole_barrier_ev": null, "percent_with_a_gap": 10.0}, "partly_crystallised": false, "strongest_bragg_peak_of_the_cations": 0.169, "mean_atom_of_the_channel_faces": {"bonds_to_insulator_anions": 2.125, "bonds_to_insulator_cations": 0.062, "bonds_along_the_face": 0.0, "share_with_under_four_bonds": 0.0}, "largest_force_left_ev_angstrom": 0.079, "quench_ps": 15.6, "structure_from_learned_potential": {"lattice_angstrom": [[10.88, 0.0, 0.0], [0.0, 10.88, 0.0], [0.0, 0.0, 34.573]], "sites_fractional": [["Si", 0.9927, 0.9498, 0.4148], ["Si", 0.2766, 0.2797, 0.394], ["Si", 0.9709, 0.4768, 0.3899], ["Si", 0.28, 0.7595, 0.3974], ["Si", 0.4811, 0.9647, 0.394], ["Si", 0.7737, 0.2555, 0.3931], ["Si", 0.4996, 0.4754, 0.3939], ["Si", 0.7612, 0.7883, 0.3936], ["Si", 0.1281, 0.3779, 0.3542], ["Si", 0.3761, 0.1217, 0.3576], ["Si", 0.1257, 0.876, 0.3606], ["Si", 0.3858, 0.6236, 0.3559], ["Si", 0.6295, 0.3636, 0.3533], ["Si", 0.8863, 0.1129, 0.356], ["Si", 0.6195, 0.8746, 0.3506], ["Si", 0.8691, 0.6332, 0.3558], ["Si", 0.0005, 0.2472, 0.3158], ["Si", 0.2463, 0.0004, 0.3176], ["Si", 0.0024, 0.7538, 0.317], ["Si", 0.2534, 0.5041, 0.3156], ["Si", 0.4979, 0.2443, 0.3152], ["Si", 0.752, 0.0038, 0.315], ["Si", 0.5, 0.7457, 0.3135], ["Si", 0.7485, 0.5017, 0.3155], ["Si", 0.125, 0.125, 0.2753], ["Si", 0.375, 0.375, 0.2753], ["Si", 0.125, 0.625, 0.2753], ["Si", 0.375, 0.875, 0.2753], ["Si", 0.625, 0.125, 0.2753], ["Si", 0.875, 0.375, 0.2753], ["Si", 0.625, 0.625, 0.2753], ["Si", 0.875, 0.875, 0.2753], ["Si", 0.0, 0.0, 0.236], ["Si", 0.25, 0.25, 0.236], ["Si", 0.0, 0.5, 0.236], ["Si", 0.25, 0.75, 0.236], ["Si", 0.5, 0.0, 0.236], ["Si", 0.75, 0.25, 0.236], ["Si", 0.5, 0.5, 0.236], ["Si", 0.75, 0.75, 0.236], ["Si", 0.125, 0.375, 0.1967], ["Si", 0.375, 0.125, 0.1967], ["Si", 0.125, 0.875, 0.1967], ["Si", 0.375, 0.625, 0.1967], ["Si", 0.625, 0.375, 0.1967], ["Si", 0.875, 0.125, 0.1967], ["Si", 0.625, 0.875, 0.1967], ["Si", 0.875, 0.625, 0.1967], ["Si", 0.0, 0.25, 0.1573], ["Si", 0.25, 0.0, 0.1573], ["Si", 0.0, 0.75, 0.1573], ["Si", 0.25, 0.5, 0.1573], ["Si", 0.5, 0.25, 0.1573], ["Si", 0.75, 0.0, 0.1573], ["Si", 0.5, 0.75, 0.1573], ["Si", 0.75, 0.5, 0.1573], ["Si", 0.125, 0.125, 0.118], ["Si", 0.375, 0.375, 0.118], ["Si", 0.125, 0.625, 0.118], ["Si", 0.375, 0.875, 0.118], ["Si", 0.625, 0.125, 0.118], ["Si", 0.875, 0.375, 0.118], ["Si", 0.625, 0.625, 0.118], ["Si", 0.875, 0.875, 0.118], ["Si", 0.0064, 0.9941, 0.0764], ["Si", 0.2512, 0.2474, 0.0784], ["Si", 0.9963, 0.509, 0.0789], ["Si", 0.2499, 0.7506, 0.0762], ["Si", 0.4985, 0.9996, 0.078], ["Si", 0.753, 0.246, 0.0789], ["Si", 0.4975, 0.5061, 0.0799], ["Si", 0.7484, 0.7542, 0.0765], ["Si", 0.1313, 0.3871, 0.043], ["Si", 0.3755, 0.1231, 0.0373], ["Si", 0.1269, 0.87, 0.0331], ["Si", 0.3861, 0.6331, 0.0376], ["Si", 0.617, 0.3739, 0.0439], ["Si", 0.881, 0.1193, 0.0378], ["Si", 0.6226, 0.8803, 0.0363], ["Si", 0.8813, 0.639, 0.0363], ["Si", 0.988, 0.2807, 0.0063], ["Si", 0.2759, 0.9804, 0.9949], ["Si", 0.9866, 0.7683, 0.9883], ["Si", 0.2829, 0.4809, 0.0032], ["Si", 0.4918, 0.2601, 0.9993], ["Si", 0.7198, 0.0351, 0.999], ["Si", 0.4889, 0.772, 0.9923], ["Si", 0.7624, 0.4838, 0.0084], ["Zn", 0.6482, 0.3476, 0.8782], ["O", 0.2405, 0.0286, 0.4918], ["O", 0.5637, 0.4498, 0.7195], ["Zn", 0.4689, 0.7775, 0.5277], ["O", 0.8101, 0.4951, 0.6592], ["O", 0.8921, 0.876, 0.9778], ["O", 0.2663, 0.7469, 0.8032], ["O", 0.6279, 0.7059, 0.5158], ["O", 0.7067, 0.9437, 0.7781], ["O", 0.5334, 0.7732, 0.8559], ["O", 0.0674, 0.5883, 0.5018], ["O", 0.7054, 0.7575, 0.4369], ["Zn", 0.6001, 0.1157, 0.9241], ["Zn", 0.8807, 0.8252, 0.5577], ["O", 0.7043, 0.9986, 0.9532], ["O", 0.6886, 0.7754, 0.6463], ["O", 0.991, 0.5187, 0.4345], ["O", 0.2382, 0.0349, 0.9515], ["Zn", 0.191, 0.8416, 0.8516], ["O", 0.3645, 0.4054, 0.5994], ["Zn", 0.082, 0.7142, 0.6363], ["Zn", 0.4465, 0.2407, 0.6076], ["O", 0.2483, 0.4307, 0.8242], ["O", 0.509, 0.2585, 0.4879], ["O", 0.7364, 0.2365, 0.4398], ["Zn", 0.1344, 0.1722, 0.4756], ["Zn", 0.1265, 0.4122, 0.9381], ["O", 0.5264, 0.7539, 0.7353], ["O", 0.3742, 0.366, 0.9941], ["Zn", 0.5952, 0.1277, 0.4657], ["Zn", 0.2995, 0.0401, 0.7918], ["Zn", 0.6417, 0.3701, 0.4721], ["O", 0.9981, 0.0702, 0.4444], ["N", 0.809, 0.0836, 0.6574], ["Zn", 0.4343, 0.982, 0.6077], ["Zn", 0.4164, 0.4427, 0.8497], ["Zn", 0.7839, 0.9211, 0.6376], ["O", 0.0339, 0.8451, 0.4479], ["Zn", 0.3866, 0.6826, 0.8424], ["Zn", 0.6814, 0.7669, 0.7655], ["O", 0.3076, 0.9534, 0.7388], ["Zn", 0.8801, 0.1734, 0.8815], ["Zn", 0.0817, 0.2717, 0.5494], ["O", 0.0389, 0.7535, 0.8495], ["Zn", 0.3971, 0.0321, 0.6913], ["Zn", 0.2951, 0.4112, 0.5463], ["Zn", 0.0612, 0.7526, 0.7896], ["O", 0.4874, 0.1016, 0.5685], ["O", 0.7642, 0.4811, 0.4954], ["O", 0.4853, 0.2836, 0.8674], ["N", 0.3789, 0.8668, 0.4163], ["O", 0.9111, 0.141, 0.7541], ["Zn", 0.8826, 0.9625, 0.767], ["Zn", 0.8638, 0.1475, 0.4756], ["Zn", 0.693, 0.4183, 0.6255], ["Zn", 0.7261, 0.5771, 0.5426], ["N", 0.7091, 0.5148, 0.8802], ["Zn", 0.478, 0.9345, 0.8432], ["O", 0.2094, 0.2848, 0.9034], ["O", 0.9883, 0.304, 0.7024], ["Zn", 0.3822, 0.323, 0.9169], ["O", 0.5709, 0.501, 0.4351], ["N", 0.7733, 0.4228, 0.7732], ["O", 0.7914, 0.6654, 0.7302], ["O", 0.736, 0.9014, 0.578], ["O", 0.438, 0.4938, 0.905], ["Zn", 0.9134, 0.1445, 0.6208], ["O", 0.6491, 0.1728, 0.9977], ["O", 0.2882, 0.9835, 0.8501], ["O", 0.2667, 0.7093, 0.8869], ["Zn", 0.6303, 0.0108, 0.5439], ["Zn", 0.5323, 0.1965, 0.8214], ["Zn", 0.0582, 0.0159, 0.569], ["O", 0.2978, 0.77, 0.5097], ["N", 0.5251, 0.7169, 0.9472], ["O", 0.4777, 0.0417, 0.7996], ["Zn", 0.3302, 0.0118, 0.905], ["Zn", 0.4786, 0.5262, 0.6159], ["N", 0.2097, 0.6856, 0.6022], ["O", 0.2341, 0.2539, 0.4383], ["Zn", 0.4559, 0.5853, 0.7146], ["N", 0.0104, 0.8571, 0.7469], ["Zn", 0.65, 0.6352, 0.8425], ["O", 0.5796, 0.0103, 0.4266], ["Zn", 0.2553, 0.6121, 0.4849], ["O", 0.9234, 0.9929, 0.823], ["Zn", 0.0975, 0.9223, 0.4932], ["O", 0.5029, 0.9964, 0.8973], ["Zn", 0.3555, 0.7856, 0.7545], ["O", 0.4236, 0.8902, 0.6578], ["Zn", 0.2911, 0.3146, 0.7835], ["Zn", 0.352, 0.9052, 0.47], ["Zn", 0.8602, 0.9439, 0.9273], ["O", 0.1785, 0.1688, 0.7804], ["O", 0.7399, 0.2328, 0.9119], ["O", 0.9781, 0.0581, 0.9071], ["O", 0.4944, 0.2366, 0.9511], ["O", 0.3808, 0.8775, 0.9842], ["O", 0.7338, 0.0422, 0.4967], ["Zn", 0.02, 0.5714, 0.5543], ["Zn", 0.3609, 0.6384, 0.9289], ["O", 0.0442, 0.5801, 0.7752], ["Zn", 0.3755, 0.1191, 0.5233], ["O", 0.1164, 0.4352, 0.5707], ["Zn", 0.0482, 0.6739, 0.4507], ["Zn", 0.357, 0.3389, 0.4717], ["O", 0.0388, 0.4914, 0.894], ["O", 0.4484, 0.6296, 0.6589], ["Zn", 0.6219, 0.7593, 0.593], ["Zn", 0.6531, 0.6197, 0.4672], ["Zn", 0.8688, 0.3123, 0.7432], ["Zn", 0.87, 0.5761, 0.7804], ["Zn", 0.4693, 0.2895, 0.7231], ["Zn", 0.9235, 0.7619, 0.7103], ["O", 0.7562, 0.8944, 0.8809], ["O", 0.9855, 0.2682, 0.499], ["N", 0.5353, 0.1306, 0.7093], ["Zn", 0.7355, 0.2972, 0.9622], ["O", 0.4695, 0.3065, 0.7815], ["Zn", 0.9459, 0.4415, 0.484], ["Zn", 0.6039, 0.565, 0.926], ["Zn", 0.6514, 0.8938, 0.4699], ["O", 0.8671, 0.3715, 0.998], ["O", 0.6381, 0.5605, 0.5931], ["O", 0.3464, 0.1207, 0.6377], ["N", 0.0591, 0.1618, 0.5949], ["N", 0.0433, 0.8725, 0.5438], ["Zn", 0.7257, 0.5145, 0.7118], ["O", 0.7032, 0.4807, 0.9649], ["Zn", 0.0189, 0.1332, 0.8052], ["Zn", 0.55, 0.7829, 0.6802], ["Zn", 0.8167, 0.3178, 0.8155], ["O", 0.9707, 0.2717, 0.8414], ["Zn", 0.6511, 0.1563, 0.6694], ["Zn", 0.3503, 0.7525, 0.6282], ["O", 0.2362, 0.532, 0.961], ["Zn", 0.1382, 0.9471, 0.7247], ["O", 0.5045, 0.556, 0.8151], ["O", 0.2978, 0.6127, 0.738], ["O", 0.8741, 0.3655, 0.3963], ["Zn", 0.2151, 0.4954, 0.707], ["Zn", 0.1753, 0.131, 0.6366], ["O", 0.4586, 0.8156, 0.5833], ["Zn", 0.12, 0.3633, 0.8582], ["O", 0.2502, 0.2504, 0.5241], ["Zn", 0.8728, 0.5059, 0.889], ["Zn", 0.1451, 0.2235, 0.7235], ["Zn", 0.8772, 0.8196, 0.8462], ["O", 0.1182, 0.5312, 0.6628], ["Zn", 0.9734, 0.4395, 0.6693], ["Zn", 0.2117, 0.5046, 0.6138], ["O", 0.9359, 0.7736, 0.6545], ["Zn", 0.19, 0.7686, 0.5541], ["O", 0.8533, 0.9041, 0.4038], ["O", 0.2229, 0.6724, 0.4318], ["Zn", 0.9298, 0.1139, 0.6982], ["O", 0.1126, 0.0835, 0.6882], ["Zn", 0.8183, 0.6535, 0.6305], ["Zn", 0.5894, 0.4439, 0.7796], ["Zn", 0.0946, 0.6674, 0.8999], ["O", 0.7116, 0.1881, 0.8346], ["O", 0.3587, 0.4868, 0.5015], ["O", 0.0364, 0.6993, 0.9508], ["O", 0.3871, 0.38, 0.4064], ["O", 0.6025, 0.2793, 0.6312], ["Zn", 0.744, 0.0118, 0.8342], ["O", 0.7819, 0.7062, 0.8105], ["O", 0.0463, 0.2703, 0.9631], ["Zn", 0.5959, 0.8374, 0.9088], ["O", 0.5043, 0.944, 0.5027], ["Zn", 0.1125, 0.1444, 0.9279], ["Zn", 0.2159, 0.5675, 0.7884], ["O", 0.2807, 0.3397, 0.7243], ["O", 0.8721, 0.647, 0.5737], ["Zn", 0.5874, 0.042, 0.7531]]}, "structure_after_r2scan": {"lattice_angstrom": [[10.88, 0.0, 0.0], [0.0, 10.88, 0.0], [0.0, 0.0, 34.573]], "sites_fractional": [["Si", 0.9959, 0.9436, 0.4174], ["Si", 0.2786, 0.2823, 0.3952], ["Si", 0.9729, 0.4785, 0.3899], ["Si", 0.2771, 0.759, 0.3983], ["Si", 0.4773, 0.9678, 0.3934], ["Si", 0.7719, 0.2624, 0.3933], ["Si", 0.4996, 0.48, 0.3955], ["Si", 0.7642, 0.7854, 0.3949], ["Si", 0.1301, 0.3791, 0.3552], ["Si", 0.3745, 0.1248, 0.358], ["Si", 0.1232, 0.8777, 0.3608], ["Si", 0.3841, 0.6237, 0.356], ["Si", 0.6275, 0.3679, 0.353], ["Si", 0.8699, 0.1236, 0.3517], ["Si", 0.6184, 0.8712, 0.3525], ["Si", 0.8699, 0.6332, 0.3563], ["Si", 0.004, 0.2494, 0.3159], ["Si", 0.2466, 0.0014, 0.3178], ["Si", 0.0016, 0.7543, 0.3172], ["Si", 0.2535, 0.5033, 0.3155], ["Si", 0.4976, 0.2447, 0.3154], ["Si", 0.7466, 0.997, 0.3146], ["Si", 0.4996, 0.7455, 0.3138], ["Si", 0.7497, 0.5025, 0.3156], ["Si", 0.125, 0.125, 0.2753], ["Si", 0.375, 0.375, 0.2753], ["Si", 0.125, 0.625, 0.2753], ["Si", 0.375, 0.875, 0.2753], ["Si", 0.625, 0.125, 0.2753], ["Si", 0.875, 0.375, 0.2753], ["Si", 0.625, 0.625, 0.2753], ["Si", 0.875, 0.875, 0.2753], ["Si", 0.0, 0.0, 0.236], ["Si", 0.25, 0.25, 0.236], ["Si", 0.0, 0.5, 0.236], ["Si", 0.25, 0.75, 0.236], ["Si", 0.5, 0.0, 0.236], ["Si", 0.75, 0.25, 0.236], ["Si", 0.5, 0.5, 0.236], ["Si", 0.75, 0.75, 0.236], ["Si", 0.125, 0.375, 0.1967], ["Si", 0.375, 0.125, 0.1967], ["Si", 0.125, 0.875, 0.1967], ["Si", 0.375, 0.625, 0.1967], ["Si", 0.625, 0.375, 0.1967], ["Si", 0.875, 0.125, 0.1967], ["Si", 0.625, 0.875, 0.1967], ["Si", 0.875, 0.625, 0.1967], ["Si", 0.0, 0.25, 0.1573], ["Si", 0.25, 0.0, 0.1573], ["Si", 0.0, 0.75, 0.1573], ["Si", 0.25, 0.5, 0.1573], ["Si", 0.5, 0.25, 0.1573], ["Si", 0.75, 0.0, 0.1573], ["Si", 0.5, 0.75, 0.1573], ["Si", 0.75, 0.5, 0.1573], ["Si", 0.125, 0.125, 0.118], ["Si", 0.375, 0.375, 0.118], ["Si", 0.125, 0.625, 0.118], ["Si", 0.375, 0.875, 0.118], ["Si", 0.625, 0.125, 0.118], ["Si", 0.875, 0.375, 0.118], ["Si", 0.625, 0.625, 0.118], ["Si", 0.875, 0.875, 0.118], ["Si", 0.006, 0.993, 0.0764], ["Si", 0.2508, 0.2468, 0.0786], ["Si", 0.9968, 0.5078, 0.0788], ["Si", 0.2492, 0.7503, 0.0763], ["Si", 0.4985, 0.9981, 0.0779], ["Si", 0.7525, 0.245, 0.0791], ["Si", 0.4979, 0.5053, 0.0799], ["Si", 0.7488, 0.7528, 0.0766], ["Si", 0.1291, 0.3836, 0.0429], ["Si", 0.3729, 0.1208, 0.0376], ["Si", 0.1242, 0.8672, 0.0328], ["Si", 0.3827, 0.6304, 0.0375], ["Si", 0.6152, 0.3705, 0.0441], ["Si", 0.8784, 0.1166, 0.0381], ["Si", 0.6215, 0.8766, 0.0361], ["Si", 0.8786, 0.6345, 0.0361], ["Si", 0.9849, 0.2762, 0.007], ["Si", 0.2735, 0.9772, 0.9958], ["Si", 0.9828, 0.7631, 0.989], ["Si", 0.2804, 0.4764, 0.0033], ["Si", 0.49, 0.2556, 0.9998], ["Si", 0.7183, 0.0311, 0.9993], ["Si", 0.4847, 0.7688, 0.9932], ["Si", 0.7605, 0.4786, 0.0088], ["Zn", 0.6331, 0.3505, 0.8813], ["O", 0.2422, 0.024, 0.4921], ["O", 0.5472, 0.4316, 0.7218], ["Zn", 0.4556, 0.7559, 0.5264], ["O", 0.7984, 0.478, 0.6645], ["O", 0.8879, 0.8716, 0.9786], ["O", 0.2616, 0.7291, 0.803], ["O", 0.6159, 0.6757, 0.5249], ["O", 0.6971, 0.9279, 0.7769], ["O", 0.5262, 0.762, 0.856], ["O", 0.0623, 0.5822, 0.5027], ["O", 0.7133, 0.7568, 0.4394], ["Zn", 0.5946, 0.1089, 0.9236], ["Zn", 0.8779, 0.8057, 0.5575], ["O", 0.7032, 0.9974, 0.953], ["O", 0.6736, 0.7622, 0.6394], ["O", 0.9922, 0.518, 0.4347], ["O", 0.2333, 0.0287, 0.9519], ["Zn", 0.1838, 0.8239, 0.8504], ["O", 0.3609, 0.3858, 0.6021], ["Zn", 0.0645, 0.6848, 0.6373], ["Zn", 0.4367, 0.2185, 0.6113], ["O", 0.2386, 0.4168, 0.8241], ["O", 0.5137, 0.269, 0.4872], ["O", 0.7361, 0.2386, 0.4389], ["Zn", 0.1317, 0.1652, 0.4746], ["Zn", 0.1231, 0.4017, 0.9387], ["O", 0.5155, 0.7341, 0.734], ["O", 0.3753, 0.3649, 0.9932], ["Zn", 0.5924, 0.1374, 0.4645], ["Zn", 0.2917, 0.0228, 0.7916], ["Zn", 0.6422, 0.3777, 0.4714], ["O", 0.9962, 0.0749, 0.4404], ["N", 0.8015, 0.0703, 0.6542], ["Zn", 0.4192, 0.9567, 0.6081], ["Zn", 0.4044, 0.427, 0.8501], ["Zn", 0.7792, 0.9056, 0.6365], ["O", 0.031, 0.8452, 0.452], ["Zn", 0.3814, 0.6676, 0.8428], ["Zn", 0.67, 0.7514, 0.7649], ["O", 0.296, 0.9341, 0.7389], ["Zn", 0.8674, 0.1661, 0.8821], ["Zn", 0.0789, 0.2595, 0.552], ["O", 0.0324, 0.7342, 0.8482], ["Zn", 0.3887, 0.0073, 0.691], ["Zn", 0.2959, 0.4063, 0.5494], ["Zn", 0.0428, 0.7334, 0.7886], ["O", 0.4774, 0.0811, 0.5685], ["O", 0.7688, 0.4793, 0.495], ["O", 0.4804, 0.2718, 0.8683], ["N", 0.3757, 0.8685, 0.4154], ["O", 0.9065, 0.1233, 0.7526], ["Zn", 0.8739, 0.9463, 0.765], ["Zn", 0.8637, 0.1461, 0.4754], ["Zn", 0.7417, 0.3603, 0.6208], ["Zn", 0.7238, 0.542, 0.5469], ["N", 0.703, 0.512, 0.8817], ["Zn", 0.4675, 0.9216, 0.8437], ["O", 0.2042, 0.2747, 0.9035], ["O", 0.9832, 0.2874, 0.7022], ["Zn", 0.3756, 0.3145, 0.9185], ["O", 0.5724, 0.5126, 0.4356], ["N", 0.7625, 0.4042, 0.7724], ["O", 0.7741, 0.6483, 0.7305], ["O", 0.7341, 0.8952, 0.5738], ["O", 0.4327, 0.4834, 0.9048], ["Zn", 0.8828, 0.1883, 0.618], ["O", 0.6461, 0.1686, 0.9985], ["O", 0.2796, 0.9674, 0.8509], ["O", 0.261, 0.6953, 0.8866], ["Zn", 0.6236, 0.0014, 0.5417], ["Zn", 0.5274, 0.1802, 0.8233], ["Zn", 0.043, 0.0017, 0.5728], ["O", 0.282, 0.7685, 0.5101], ["N", 0.5186, 0.712, 0.9478], ["O", 0.469, 0.0271, 0.7999], ["Zn", 0.3247, 0.0002, 0.9058], ["Zn", 0.5099, 0.4632, 0.6262], ["N", 0.2004, 0.6636, 0.6055], ["O", 0.2365, 0.2517, 0.4393], ["Zn", 0.4385, 0.5645, 0.714], ["N", 0.9967, 0.8341, 0.7447], ["Zn", 0.6423, 0.6247, 0.8424], ["O", 0.5728, 0.0162, 0.4267], ["Zn", 0.2462, 0.6065, 0.4859], ["O", 0.9173, 0.9704, 0.821], ["Zn", 0.1187, 0.8977, 0.4984], ["O", 0.4972, 0.9879, 0.8971], ["Zn", 0.3456, 0.7659, 0.7532], ["O", 0.4156, 0.8641, 0.658], ["Zn", 0.2809, 0.2973, 0.7841], ["Zn", 0.3596, 0.9064, 0.4697], ["Zn", 0.8567, 0.9345, 0.9276], ["O", 0.1694, 0.1498, 0.7814], ["O", 0.7315, 0.2319, 0.9117], ["O", 0.9707, 0.051, 0.9059], ["O", 0.4914, 0.2295, 0.9515], ["O", 0.3795, 0.8761, 0.9842], ["O", 0.7272, 0.0472, 0.4948], ["Zn", 0.0198, 0.5604, 0.5566], ["Zn", 0.3577, 0.6294, 0.9295], ["O", 0.034, 0.5594, 0.7738], ["Zn", 0.3526, 0.1072, 0.5301], ["O", 0.1171, 0.4238, 0.5706], ["Zn", 0.042, 0.673, 0.4525], ["Zn", 0.3524, 0.3335, 0.4758], ["O", 0.0314, 0.4785, 0.8948], ["O", 0.454, 0.5985, 0.658], ["Zn", 0.6172, 0.7582, 0.5849], ["Zn", 0.6618, 0.6228, 0.4725], ["Zn", 0.8647, 0.297, 0.7424], ["Zn", 0.8576, 0.5593, 0.7792], ["Zn", 0.4572, 0.2709, 0.7239], ["Zn", 0.9072, 0.7381, 0.7081], ["O", 0.7518, 0.8801, 0.8813], ["O", 0.986, 0.261, 0.4987], ["N", 0.5223, 0.1127, 0.7086], ["Zn", 0.7282, 0.292, 0.9628], ["O", 0.4595, 0.2868, 0.783], ["Zn", 0.9515, 0.4363, 0.4846], ["Zn", 0.6001, 0.5637, 0.9275], ["Zn", 0.654, 0.9021, 0.4661], ["O", 0.8651, 0.3677, 0.9975], ["O", 0.6603, 0.509, 0.5974], ["O", 0.3327, 0.0939, 0.6368], ["N", 0.0442, 0.1503, 0.5963], ["N", 0.0421, 0.8578, 0.5468], ["Zn", 0.7124, 0.4903, 0.7127], ["O", 0.6996, 0.4766, 0.9653], ["Zn", 0.0094, 0.1154, 0.8058], ["Zn", 0.5473, 0.7565, 0.6783], ["Zn", 0.8053, 0.2974, 0.8145], ["O", 0.9619, 0.257, 0.8407], ["Zn", 0.6444, 0.1414, 0.6696], ["Zn", 0.353, 0.7162, 0.6284], ["O", 0.2311, 0.5251, 0.9608], ["Zn", 0.1267, 0.9254, 0.7241], ["O", 0.4963, 0.5405, 0.8161], ["O", 0.2802, 0.5951, 0.7363], ["O", 0.8781, 0.3652, 0.3959], ["Zn", 0.183, 0.4754, 0.7093], ["Zn", 0.1597, 0.1129, 0.6367], ["O", 0.4437, 0.7958, 0.5821], ["Zn", 0.11, 0.3499, 0.8586], ["O", 0.2475, 0.2467, 0.5242], ["Zn", 0.8661, 0.4981, 0.891], ["Zn", 0.1333, 0.2025, 0.7245], ["Zn", 0.8708, 0.8015, 0.8468], ["O", 0.1, 0.5009, 0.6618], ["Zn", 0.9556, 0.397, 0.6595], ["Zn", 0.2122, 0.4822, 0.6169], ["O", 0.9162, 0.7484, 0.6526], ["Zn", 0.1882, 0.7553, 0.5594], ["O", 0.8578, 0.9029, 0.403], ["O", 0.2188, 0.674, 0.4326], ["Zn", 0.9202, 0.0985, 0.6949], ["O", 0.1038, 0.0639, 0.6885], ["Zn", 0.7893, 0.622, 0.6301], ["Zn", 0.5773, 0.4264, 0.78], ["Zn", 0.0911, 0.6535, 0.9008], ["O", 0.7068, 0.1655, 0.8346], ["O", 0.3515, 0.4856, 0.5038], ["O", 0.028, 0.6955, 0.9502], ["O", 0.3884, 0.3831, 0.407], ["O", 0.5814, 0.2862, 0.6369], ["Zn", 0.7387, 0.9911, 0.8328], ["O", 0.7746, 0.6914, 0.81], ["O", 0.0423, 0.2612, 0.9637], ["Zn", 0.5906, 0.8284, 0.9089], ["O", 0.512, 0.914, 0.5013], ["Zn", 0.1043, 0.1343, 0.9286], ["Zn", 0.2059, 0.5546, 0.7888], ["O", 0.2655, 0.3234, 0.7259], ["O", 0.8688, 0.6324, 0.5732], ["Zn", 0.5754, 0.0261, 0.7528]]}, "definitions": "The barrier for holes is the channel's valence edge less the insulator's, and that for electrons is the insulator's conduction edge less the channel's. By our own rule, the glass's valence edge passes over one filled level for every 20 anions, which in oxides usually puts it 0.2 to 0.7 eV under the highest, and with nitrogen can put it further. Its conduction edge passes over up to as many empty levels that are spread over fewer than ten atoms.", "notes_on_the_results": {"why_null": "Most of this design's stacks have no gap, so charge can cross their interfaces and pin the line-up. The mean barriers are left null, as are those of each stack with no gap."}, "run_times": ["r²SCAN and HSE06 on the channel's crystal in our DFT code (8 atoms): 26 s on 16 vCPUs (Intel Xeon).", "melt, quench and vibrations of the glass with PET-MAD, 6 runs (144 atoms): 1,784 to 2,940 s each on 4 vCPUs (AMD EPYC, Intel Xeon).", "r²SCAN relaxation of the glass in our DFT code, 6 runs (144 atoms): 286 to 1,308 s each on 16 vCPUs (AMD EPYC, Intel Xeon).", "levels of the glass in our DFT code, once with HSE06 and twice with dielectric-dependent PBE0, 6 runs (144 atoms): 701 to 1,025 s each on 16 vCPUs (AMD EPYC, Intel Xeon).", "melt and quench of the insulator on the channel with PET-MAD, 10 runs (263 atoms): 603 to 1,566 s each on 16 vCPUs (AMD EPYC, Intel Xeon).", "r²SCAN relaxation of the stack in our DFT code, 10 runs (263 atoms): 178 to 522 s each on 16 vCPUs (AMD EPYC, Intel Xeon)."]}